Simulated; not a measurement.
{"formula": "Gd0.5Dy1.5O3", "space_group": "Ia-3", "property": "random alloy", "of": {"alloy": "(Gd1-xDyx)2O3", "x": 0.75}, "method": {"name": "r²SCAN on a special quasirandom cell of 40 atoms, at 0 K and without the entropy of mixing; the gap is HSE06's without spin–orbit coupling, from that cell's highest filled level to its lowest empty one", "program": "Our DFT code, and icet 4.0 for the arrangement"}, "notes": ["The gap is that of one small arrangement, whose outermost levels may lie on a few atoms, so it can differ in a larger cell.", "Real 4f levels can lie within the gap, and absorb light below it.", "All these orders and moments are of the electrons outside the 4f shells of Dy, which are held in the core. Real 4f moments add to or oppose them, and can outweigh them.", "r²SCAN can choose the wrong magnetic order for an end member, or give one to a crystal that really has none.", "The cell holds only 4 Gd atoms, so it is a rough stand-in for a random alloy.", "The distances are means over each shared site's 6 nearest atoms.", "Gd is spread evenly over 2 kinds of site, though real atoms may prefer one.", "Our list of phases has no other structure of this formula, so none was compared.", "Dy is calculated as trivalent, with its 4f electrons held in the core, so their moment and levels are left out. Its PAW file is pslibrary's, regenerated with an added f projector that was set by agreement with VASP.", "Holding 4f in the core leaves false steps in formation energy from one lanthanide to the next. In our tests against measurement, and relative to La₂O₃, the sesquioxides in plain r²SCAN are bound too weakly by 0.4 eV for each Pr, 0.25 for Nd and 0.1 for Sm, and too strongly by up to 0.1 for Tb to Er and 0.2 for Tm. Gd's and Lu's, with 4f in the valence, are 0.15 and 0.2 too weak on that scale. The steps are smaller in alloys. A frozen 4f shell overstates the lanthanides' contraction. In our r²SCAN tests against measured cells, insulators' volumes were typically 2% too large with Pr or Nd and 1 to 2% too small with Dy to Tm, against 0.5% too large with Y, La or Lu."], "values": {"band_gap_eV": 5.37, "mixing_energy_meV_per_atom": 1.6, "interaction_parameter_eV_per_shared_site": 0.022, "formation_energy_eV_per_atom": -3.862, "net_spin_moment_without_the_4f_moments_of_Dy_μB_per_atom": 0.0, "mean_sizes_of_spin_moments_in_atomic_spheres_without_the_4f_moments_of_Dy_μB": {"Gd": 6.85}, "density_g_per_cm3": 8.15, "volume_Å3_per_atom": 15.09, "volume_above_vegards_law_percent": 0.0, "mean_nearest_neighbour_distances_Å": {"Gd–O": 2.32, "Dy–O": 2.28}}, "structure": {"cell": {"a": 10.648}, "sites": [[{"Gd": 0.25, "Dy": 0.75}, "8a", 0, 0, 0], [{"Gd": 0.25, "Dy": 0.75}, "24d", 0.2822, 0, 0.25], ["O", "48e", 0.0988, 0.141, 0.6295]], "relaxed_in": "r²SCAN", "starting_structure": "one between the relaxed Gd2O3 and Dy2O3, both begun in the structure of Gd2O3, which is a measured one from the Crystallography Open Database"}, "ground_state": {"method": "r²SCAN", "program": "our DFT code", "energy_above_hull_meV_per_atom": 2}, "notes_on_the_results": {"notes": ["Holding 4f in the core leaves false steps in volume: in our tests it was about 2% too large with Pr or Nd and 1 to 2% too small with Dy to Tm, against about 0.5% too large with La, Y or Lu. So the end members' difference in size, and the mixing energy that comes from it, can be far off where that difference is small.", "The cell's spins were started in the ferrimagnetic order that was found for Gd2O3. No other start was tried, so a lower state may exist, and a real alloy's spins may be disordered. The mixing energy is taken from each end member's own lowest state, which for Dy2O3 has no moments.", "The structure is the supercell's average, in Gd2O3's symmetry, and the atoms lie up to 0.05 Å from its sites. A learned potential took the relaxation's first steps, and DFT finished it.", "The formation energy is relative to hcp Dy, ferromagnetic hcp Gd and O₂ molecules."], "on_the_method": {"known_error": "In our tests on crystals other than halides to which it gave 4 to 6 eV, HSE06 missed 14 measured band gaps by 0.4 eV on average, nearly always too narrow, and 28 edges of absorption by as much, either way."}}, "run_times": {"this_property": ["The learned potential PET-OMat, first guess at the structure, which DFT may not use, 2 runs (40 atoms): 10 to 14 s each on 4 vCPUs (AMD EPYC).", "Our DFT code, r²SCAN single point, 62 runs: from 7 s to 2.6 min (both of those: 40 atoms, 3×3×3 k-mesh, spin-polarised, light settings) on 16 vCPUs, summing to 24 min.", "Our DFT code, r²SCAN relaxation, 3 runs (40 atoms, 3×3×3 k-mesh): from 11 s (6 steps) to 72 s (spin-polarised, 4 steps) on 16 vCPUs (AMD EPYC), summing to 96 s.", "Our DFT code, r²SCAN single point with band energies, 7 runs (40 atoms): from 10 s (3×3×3 k-mesh, bands at 12 k-points) to 3.7 min (4×4×4 k-mesh, bands at 81 k-points, spin-polarised) on 16 vCPUs (AMD EPYC), summing to 10 min.", "The learned potential PET-OMat, relaxations of the shaken end members, with the choice of their supercell (40 atoms): 22 s on 4 vCPUs (AMD EPYC).", "icet and the learned potential PET-OMat, search for a special quasirandom structure, and its relaxation to start DFT from (40 atoms): 36 s on 4 vCPUs (AMD EPYC).", "Our DFT code, HSE06 single point with band energies (40 atoms, 2×2×2 k-mesh, bands at 2 k-points, spin-polarised): 9.4 min on 32 vCPUs (AMD EPYC).", "Together these used 15 vCPU-hours.", "Its runs, timed or not, include those on its pure end members."]}}